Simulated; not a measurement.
{"formula": "La2PdCu4Ga3", "space_group": "P-4m2", "property": "Bader charges", "method": {"name": "r²SCAN, with Bader's analysis of the density", "program": "our DFT code", "known_error": "In our tests on over 100 crystals, our DFT code's and VASP's mean charges of an element differed by 0.01 e in the median, and by about 0.3 e at most, in perchlorates, where our DFT code's match a calculation with all the electrons."}, "notes": ["Sites are numbered by element in the order of the structure's list, and are given only where an element's atoms differ by 0.05 e or more.", "A Bader charge is not an oxidation state: in a salt it's usually smaller, and in an alloy it also counts how the atoms share the space.", "Our own script averages the atoms' charges, and gives any maximum of the density on a bond between two like atoms of a non-metal or metalloid to those atoms.", "Electrons between the atoms, as in an electride, count as an atom's unless the density has a maximum there."], "values": {"mean_charges_e": {"La": 1.56, "Pd": -0.71, "Cu": -0.42, "Ga": -0.24}, "charges_of_unlike_sites_e": {"Ga1": -0.14, "Ga2": -0.28}, "mean_basin_volumes_Å3": {"La": 21.9, "Pd": 20.4, "Cu": 16.2, "Ga": 18.0}}, "structure": {"cell": {"a": 4.287, "c": 9.968}, "sites": [["La", "2g", 0, 0.5, 0.248], ["Pd", "1a", 0, 0, 0], ["Cu", "1c", 0.5, 0.5, 0.5], ["Cu", "1d", 0, 0, 0.5], ["Cu", "2g", 0, 0.5, 0.8649], ["Ga", "1b", 0.5, 0.5, 0], ["Ga", "2g", 0, 0.5, 0.6198]], "relaxed_in": "r²SCAN", "starting_structure": "a calculated one from the Alexandria database"}, "ground_state": {"method": "r²SCAN", "program": "our DFT code", "energy_above_hull_meV_per_atom": 59, "magnetic_order": "none"}, "run_times": {"this_property": ["Our DFT code, r²SCAN single point with Bader charges (10 atoms, 486 k-points): 84 s on 4 vCPUs (Intel Xeon)."]}}